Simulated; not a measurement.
{"subject": "A step of wet etching: the Hf–O bond of Hf(OH)₃–OTi(OH)₃, attacked in water by OH⁻, with 3 further water molecules", "context": "The cluster is a free molecule that stands for one site of doped or mixed HfO₂, with no lattice to hold it. A metal starts with at most four neighbours here, fewer than it has in many solids, and so may react far more easily than its film. Its levels include its uptake of water, which is taken to be fast, so they aren't like for like with a nonmetal's. It can take up only the case's own few waters, which it shares with any second metal, so it may still have too few. The etchant is met in TMAH, KOH and ammonia baths. Clusters and etchants are crossed systematically, so this needn't be a workable etch, and one step's rate isn't a film's etch rate.", "cluster_smiles": "[OH][Ti]([OH])([OH])[O:2][Hf:1]([OH])([OH])[OH]", "etchant_smiles": "[OH-:3]", "numbered_atoms": "1 is the centre, 2 leaves it, and 3 or an atom like it attacks. Protons on N, O, S and halogens are free to move, so the names are of the starting forms.", "total_charge": -1, "method": {"search": "A learned potential (OrbMol-v2), with a correction for the solvent that we fitted to DFT, searched at random for the complexes, intermediates and saddles, with protons passing directly or by way of the other molecules. It kept only paths on which the named etchant breaks the named bond, though a water may bind the centre too, and which leave the cluster's other bonds whole. So an attack by another of the molecules, on another bond or on a capping group may be faster. It also left out structures with a further bridge to a metal, which can be much lower. Most of that search ran on a quicker network that we taught to copy the potential, which then refined the lowest. A second search tried more of the waters on each metal, and other ways of sharing them and their protons, at the minima and saddles of the likelier paths, and a third did so again at those that then seemed to decide the barrier. DFT converged those that seemed clearly lower, and ωB97M-V chose among them. B3LYP-D4 binds each of a metal's ligands about 10 kJ/mol more weakly than ωB97M-V. That, and its liking for H₃O⁺, were then allowed for in choosing those forms, the paths and the side wells. All structures are closed shells, so no path by way of radicals, or of the solid's own electrons and holes, was searched.", "structures_and_vibrations": "B3LYP-D4 in PySCF, in a C-PCM continuum of water with SMD's radii (but at least 2 Å for metals), then converged the lowest candidates, followed each saddle downhill to both its ends by relaxations in short steps, and gave the vibrations, by differences of its forces. Its basis is def2-SVP on H to F, and def2-TZVP on heavier atoms without the main groups' f functions, with diffuse functions on N, chalcogens and halogens. Every structure, vibration and energy here is from DFT or beyond. ", "energies": "Final energies are single points by PySCF, in the def2-TZVPD basis with density fitting, in SMD's continuum of water at 25 °C, with SMD18's radii for Br and I and at least 2 Å for each metal. Elements past Kr have def2's scalar-relativistic core potentials, and there is no other relativity, no spin–orbit coupling and no counterpoise correction. The second continuum is C-PCM, with 1.2 times the van der Waals radii (1.32 Å for H, and at least 2.4 Å for metals) and no surface tensions. The values in a vacuum are on the same structures. There most ions with two or more negative charges don't bind their last electrons, which only the basis holds in. CCSD(T) is a composite estimate of its basis limit in a vacuum, with ωB97M-V's solvation energy added: Hartree–Fock in quadruple zeta, MP2's correlation extrapolated from triple and quadruple zeta (both by PySCF), and Psi4's DLPNO-CCSD(T) less its local MP2 in triple zeta, with its normal cut-offs, but for a tight one on pairs and looser ones on triples. The bases are jun-cc-pV(n+d)Z for H, B to F and Al to Cl, cc-pwCVnZ for the d block, and aug-cc-pwCVnZ less its highest diffuse shell for the heavier p block, with core potentials from Cu on. The d block's outer cores and the heavier p block's d shells are correlated, and other cores are frozen. On 14 small reactions of ours, the local approximation was 0.014 eV (0.6% of their mean size) from canonical CCSD(T) on average, and at most 0.04 eV (3%), and bound every complex a little too weakly.", "charges_and_bond_orders": "Charges, Wiberg's bond orders (both in intrinsic atomic orbitals) and frontier levels are ωB97M-V's in SMD. Atoms are numbered by their lines in that point's own structure, and angles are in degrees.", "free_energies": "A free energy adds to each method's energy the zero-point and thermal terms of a rigid rotor and harmonic oscillator, with Grimme's free-rotor entropy for soft modes, at 1 mol/L. Each state is the lowest arrangement that was found for it, with no symmetry number or entropy of conformers, so values are for one bond. Changes of conformer and of hydrogen bonds, the moves of protons away from an intermediate's centre or within the reactants' and products' complexes, and a metal's uptake of water are all taken to be fast.", "barriers_and_rates": "The barrier is the largest rise in free energy along the path, from the separate reactants, their complex, or any intermediate that is reached before that rise's top. B3LYP-D4, with estimated thermal terms, judges which minima off the path are so reached. But where such a minimum seemed deep enough to raise the barrier, and its way in lay within about 30 kJ/mol of that top, ωB97M-V at 25 °C settles it for all methods. Every method's barrier is along the path that is lowest by ωB97M-V, which needn't be its own lowest. Rates are Eyring's, with no tunnelling or recrossing. The continuum is that of pure water at 25 °C at every temperature, which is a rough stand-in for a hot or concentrated bath, and its own entropy is counted in the energy. Bringing molecules together costs a gas's entropy here, so a barrier from the separate reactants probably grows too fast with temperature, by roughly 15 kJ/mol in 100 K, and these rates give no reliable activation energy."}, "known_errors": "These calculations missed their check against measurements, in every method. On 31 measured rates of molecules in water, ωB97M-V's barriers are 13 kJ/mol (17%) off on average, which is over a hundredfold in rate. It orders 49 of 53 clearly different pairs of molecules' rates rightly, but its differences are about as far off as the measured ones are large. Against 19 etch rates of Si, Ge and their compounds, each taken as one site's barrier, it's 27 kJ/mol (30%) off, and orders only 16 of 21 clear pairs rightly, so it doesn't predict selectivities. Its 22 activation energies are 30 kJ/mol (51%) too low on average. No molecule tested an oxidation, fluoride's attack on Si, or any bond of Si or Ge but Si–O, and nothing tested HfO₂, ZrO₂, a low-k film or any III–V compound but AlN. For metals, ωB97M-V's barriers are 15 kJ/mol (29%) too low on average for eight exchanges on dissolved Al and Ga. Against nine etch rates of metals' oxides they are 44 (54%) too low, and order only 8 of 14 clear pairs rightly. Water's own path also runs in such a bath, so a barrier above water's doesn't mean that this etchant slows the step. In our own tests, three new searches in place of the one, with an earlier and less thorough way of following them up, moved 102 barriers by 4 kJ/mol (6%) on average, 13 of them by over 10, and by at most 26. Converging and vibrating the structures again in a triple-zeta basis on every atom moved 21 smaller cases' barriers by 1.2 kJ/mol (1.4%) on average, and by at most 4. The forces leave out the grid's response. Adding it, on a finer grid, moved 34 structures' free energies by 0.3 kJ/mol on average (0.4% of a typical barrier), and by at most 3.", "separate_reactants": {"about": "The zero of every level is the cluster alone at 1 mol/L, and the etchant together with its waters at 1 mol/L, each in the continuum. Its metal has taken up no more water there, so the other levels include any that it then binds.", "cluster": {"centre": "Hf6", "centre's_charge": 1.89, "centre's_neighbours": [{"atoms": "Hf6–O5", "group": "O(Ti), which leaves", "length_ang": 1.998, "bond_order": 0.81, "charge": -0.8, "hydrogen_bonds_accepted": 0}, {"atoms": "Hf6–O7", "group": "OH", "length_ang": 1.988, "bond_order": 0.88, "charge": -0.87, "hydrogen_bonds_accepted": 0, "angle_from_the_leaving_atom": 112}, {"atoms": "Hf6–O8", "group": "OH", "length_ang": 1.979, "bond_order": 0.9, "charge": -0.86, "hydrogen_bonds_accepted": 0, "angle_from_the_leaving_atom": 114}, {"atoms": "Hf6–O9", "group": "OH", "length_ang": 2.001, "bond_order": 0.81, "charge": -0.85, "hydrogen_bonds_accepted": 1, "angle_from_the_leaving_atom": 101}], "highest_filled_eV": -10.966, "lowest_empty_eV": 0.52}, "etchant_with_its_waters": {"molecules": "OH⁻ + 3 H₂O", "highest_filled_eV": -9.85}}, "mechanism": "hydrolysis, in which the metal's uptake of water isn't counted as a step of its own", "lowest_path_found": [{"point": "the reactants' complex", "molecules": "HfTiH₉O₉⁻ + 2 H₂O", "free_energy_at_25_C_kJ_per_mol": {"ωB97M-V": -95.6, "PBE0-D3(BJ)": -79.0, "r²SCAN-D4": -91.8, "LC-ωPBE-D3(BJ)": -88.8, "ωB97M-V in C-PCM": -136.8}, "energy_without_thermal_terms_by_ωB97M-V_kJ_per_mol": -180.4, "centre": "Hf6", "centre's_charge": 1.67, "centre's_neighbours": [{"atoms": "Hf6–O5", "group": "O(Ti), which leaves", "length_ang": 2.133, "bond_order": 0.55, "charge": -0.77, "hydrogen_bonds_accepted": 0}, {"atoms": "Hf6–O7", "group": "OH", "length_ang": 2.105, "bond_order": 0.62, "charge": -0.89, "hydrogen_bonds_accepted": 1, "angle_from_the_leaving_atom": 87}, {"atoms": "Hf6–O8", "group": "OH₂", "length_ang": 2.332, "bond_order": 0.3, "charge": -0.73, "hydrogen_bonds_accepted": 0, "angle_from_the_leaving_atom": 84}, {"atoms": "Hf6–O9", "group": "OH", "length_ang": 2.098, "bond_order": 0.64, "charge": -0.88, "hydrogen_bonds_accepted": 1, "angle_from_the_leaving_atom": 85}, {"atoms": "Hf6–O10", "group": "OH", "length_ang": 2.053, "bond_order": 0.74, "charge": -0.92, "hydrogen_bonds_accepted": 0, "angle_from_the_leaving_atom": 169}, {"atoms": "Hf6–O13", "group": "OH", "length_ang": 2.03, "bond_order": 0.8, "charge": -0.89, "hydrogen_bonds_accepted": 0, "angle_from_the_leaving_atom": 96}]}, {"point": "saddle 1", "what": "Between the two ends of its descents, Hf6–O5 breaks.", "unstable_mode_per_cm": "74i", "that_mode_mostly_changes": ["O5–Hf6"], "free_energy_at_25_C_kJ_per_mol": {"ωB97M-V": -26.1, "PBE0-D3(BJ)": -14.9, "r²SCAN-D4": -27.7, "LC-ωPBE-D3(BJ)": -19.7, "ωB97M-V in C-PCM": -52.6}, "energy_without_thermal_terms_by_ωB97M-V_kJ_per_mol": -123.9, "centre": "Hf6", "centre's_charge": 1.75, "centre's_neighbours": [{"atoms": "Hf6–O5", "group": "O(Ti), which leaves", "length_ang": 3.465, "bond_order": 0.04, "charge": -0.78, "hydrogen_bonds_accepted": 1}, {"atoms": "Hf6–O7", "group": "OH", "length_ang": 2.031, "bond_order": 0.78, "charge": -0.91, "hydrogen_bonds_accepted": 0, "angle_from_the_leaving_atom": 73}, {"atoms": "Hf6–O8", "group": "OH₂", "length_ang": 2.255, "bond_order": 0.38, "charge": -0.73, "hydrogen_bonds_accepted": 0, "angle_from_the_leaving_atom": 67}, {"atoms": "Hf6–O9", "group": "OH", "length_ang": 2.056, "bond_order": 0.71, "charge": -0.88, "hydrogen_bonds_accepted": 1, "angle_from_the_leaving_atom": 81}, {"atoms": "Hf6–O10", "group": "OH", "length_ang": 1.997, "bond_order": 0.88, "charge": -0.86, "hydrogen_bonds_accepted": 0, "angle_from_the_leaving_atom": 173}, {"atoms": "Hf6–O13", "group": "OH", "length_ang": 2.018, "bond_order": 0.81, "charge": -0.9, "hydrogen_bonds_accepted": 0, "angle_from_the_leaving_atom": 81}]}, {"point": "the products' complex", "molecules": "HfH₈O₆ + TiH₃O₄⁻ + H₂O", "free_energy_at_25_C_kJ_per_mol": {"ωB97M-V": -62.6, "PBE0-D3(BJ)": -42.8, "r²SCAN-D4": -55.4, "LC-ωPBE-D3(BJ)": -56.0, "ωB97M-V in C-PCM": -91.2}, "energy_without_thermal_terms_by_ωB97M-V_kJ_per_mol": -155.3, "centre": "Hf6", "centre's_charge": 1.7, "centre's_neighbours": [{"atoms": "Hf6–O5", "group": "OH(Ti), which leaves", "length_ang": 4.275, "bond_order": 0, "charge": -0.85, "hydrogen_bonds_accepted": 1}, {"atoms": "Hf6–O7", "group": "OH", "length_ang": 2.023, "bond_order": 0.81, "charge": -0.89, "hydrogen_bonds_accepted": 0}, {"atoms": "Hf6–O8", "group": "OH", "length_ang": 2.111, "bond_order": 0.6, "charge": -0.9, "hydrogen_bonds_accepted": 1}, {"atoms": "Hf6–O9", "group": "OH", "length_ang": 2.043, "bond_order": 0.76, "charge": -0.92, "hydrogen_bonds_accepted": 0}, {"atoms": "Hf6–O10", "group": "OH", "length_ang": 2.023, "bond_order": 0.82, "charge": -0.88, "hydrogen_bonds_accepted": 0}, {"atoms": "Hf6–O12", "group": "OH₂", "length_ang": 2.293, "bond_order": 0.34, "charge": -0.72, "hydrogen_bonds_accepted": 0}, {"atoms": "Hf6–O13", "group": "OH₂", "length_ang": 2.32, "bond_order": 0.32, "charge": -0.73, "hydrogen_bonds_accepted": 0}]}], "barrier": {"at_25_C_kJ_per_mol": {"ωB97M-V": 69.5, "PBE0-D3(BJ)": 64.2, "r²SCAN-D4": 64.1, "LC-ωPBE-D3(BJ)": 69.2, "ωB97M-V in C-PCM": 84.1}, "range_over_the_methods_kJ_per_mol": 20.0, "that_range_as_percent_of_ωB97M-V's_barrier": 29, "by_ωB97M-V_it_runs": "from the reactants' complex to saddle 1", "its_parts_by_ωB97M-V_kJ_per_mol": {"energy_in_a_vacuum": 75.6, "the_continuum": -19.1, "zero_point_energy": 7.1, "thermal_enthalpy": -5.0, "minus_T_times_entropy": 11.0}, "the_same_rise_by_the_structures'_B3LYP-D4_kJ_per_mol": 58.9}, "rates": [{"celsius": 25, "barrier_by_ωB97M-V_kJ_per_mol": 69.5, "log10_of_the_rate_per_second_with_1_mol_per_L_of_etchant": {"ωB97M-V": 0.6, "PBE0-D3(BJ)": 1.5, "r²SCAN-D4": 1.6, "LC-ωPBE-D3(BJ)": 0.7, "ωB97M-V in C-PCM": -1.9}}, {"celsius": 80, "barrier_by_ωB97M-V_kJ_per_mol": 71.4, "log10_of_the_rate_per_second_with_1_mol_per_L_of_etchant": {"ωB97M-V": 2.3, "PBE0-D3(BJ)": 3.1, "r²SCAN-D4": 3.1, "LC-ωPBE-D3(BJ)": 2.4, "ωB97M-V in C-PCM": 0.1}}], "net_reaction": {"about": "That bond's reaction with the neutral reagent, between separate molecules in the continuum with no explicit water, each at 1 mol/L but for water, which is pure. Against eight measured equilibria, ωB97M-V's net reactions are 28 kJ/mol (109%) too favourable for the four in which HF replaces a borate's OH, and 6 (47%) off on average for the rest.", "smiles": "O + [OH][Ti]([OH])([OH])[O][Hf]([OH])([OH])[OH] >> [OH][Hf]([OH])([OH])[OH] + [OH][Ti]([OH])([OH])[OH]", "free_energy_at_25_C_kJ_per_mol": {"ωB97M-V": 13.5, "PBE0-D3(BJ)": 16.0, "r²SCAN-D4": 15.8, "LC-ωPBE-D3(BJ)": 14.1, "CCSD(T)": 25.1, "ωB97M-V in C-PCM": 9.1}, "energy_without_thermal_terms_by_ωB97M-V_kJ_per_mol": 45.4}, "starts_in_the_search": 10794, "series": ["Hf(OH)₃ bound to a metal through O, in which what changes is the group that leaves", "Hf(OH)₃–OTi(OH)₃ with each etchant"], "structures_ang": {"the separate cluster": ["O -1.868 -0.733 -0.829", "Ti -1.144 0.907 -1.167", "O -2.305 2.249 -0.706", "O -0.776 1.115 -2.953", "O 0.347 0.923 -0.173", "Hf 1.248 -0.377 1.048", "O 1.393 0.320 2.903", "O 3.083 -0.868 0.492", "O -0.031 -1.913 0.957", "H -1.356 -1.322 -0.225", "H -2.682 2.378 0.179", "H -0.194 0.531 -3.464", "H 0.647 0.546 3.477", "H 3.427 -0.907 -0.412", "H 0.211 -2.847 0.873"], "the reactants' complex": ["O 2.835 0.374 -2.663", "Ti 1.835 0.813 -1.160", "O 2.918 0.808 0.312", "O 0.990 2.481 -1.381", "O 0.594 -0.352 -0.829", "Hf -0.128 -1.472 0.836", "O 1.674 -0.981 1.807", "O -0.821 0.606 1.638", "O -1.967 -1.463 -0.173", "O -0.960 -2.195 2.568", "O -2.795 0.514 -1.731", "O -1.476 2.380 -0.208", "O 0.468 -3.288 0.152", "H 2.570 -0.325 -3.280", "H 2.552 0.166 0.998", "H 1.503 3.301 -1.450", "H 1.738 -0.967 2.771", "H -0.178 1.029 2.228", "H -2.736 -1.852 0.267", "H -1.424 -1.639 3.209", "H -1.074 1.304 0.956", "H -2.379 0.393 -2.597", "H -2.484 -0.266 -1.179", "H -0.603 2.516 -0.653", "H 1.325 -3.671 0.383", "H -1.977 1.787 -0.822"], "saddle 1": ["O -1.528 -3.831 -0.066", "Ti -0.937 -2.108 0.362", "O -0.257 -2.125 2.090", "O -2.370 -0.837 0.249", "O 0.239 -1.551 -0.715", "Hf 1.165 1.288 1.042", "O 2.763 0.738 -0.086", "O 0.327 1.766 -0.996", "O 1.606 -0.128 2.466", "O 1.688 3.045 1.835", "O -2.263 1.252 -1.435", "O 1.340 -0.119 -2.623", "O -0.787 1.229 1.546", "H -1.265 -4.287 -0.879", "H 0.450 -1.459 2.290", "H -3.194 -1.025 0.725", "H 2.762 0.406 -0.994", "H -0.660 1.657 -1.114", "H 2.498 -0.505 2.457", "H 2.593 3.384 1.783", "H 0.728 1.214 -1.719", "H -2.394 0.475 -0.828", "H -2.873 1.932 -1.113", "H 0.911 -0.282 -3.476", "H -1.454 0.623 1.173", "H 0.913 -0.752 -1.973"], "the products' complex": ["O 0.509 -1.853 -1.792", "Ti -0.799 -2.701 -0.696", "O -1.217 -4.216 -1.268", "O -0.123 -2.905 1.038", "O -2.281 -1.517 -0.649", "Hf 0.244 1.924 -0.399", "O 1.911 2.952 -0.906", "O 0.525 1.942 1.692", "O -0.249 0.988 -2.146", "O -0.936 3.553 -0.621", "O 0.865 -0.579 2.424", "O -1.526 0.727 0.433", "O 1.538 0.011 -0.185", "H 0.987 -2.303 -2.503", "H 1.287 -0.718 -0.815", "H 0.176 -2.100 1.510", "H 2.789 2.570 -1.039", "H 1.208 2.542 2.025", "H -0.135 0.026 -2.250", "H -1.898 3.570 -0.538", "H -1.883 -0.113 0.007", "H 0.725 0.408 2.303", "H 1.541 -0.676 3.110", "H -3.201 -1.744 -0.844", "H 1.481 -0.375 0.719", "H -1.537 0.586 1.391"]}, "run_times": ["search by a learned potential (OrbMol-v2) plus a model of solvation (26 atoms): 625 s on 32 vCPUs (AMD EPYC).", "convergence of saddles, with the descents to their ends, by B3LYP-D4 in C-PCM water, in PySCF, 4 runs (26 atoms): 523 to 1,542 s each on 16 vCPUs (AMD EPYC, Intel Xeon).", "relaxation of the lowest candidates by B3LYP-D4 in C-PCM water, in PySCF, 4 runs (26 atoms): 140 to 700 s each on 16 vCPUs (AMD EPYC, Intel Xeon).", "search by a learned potential (OrbMol-v2) plus a model of solvation, 5 runs (11 to 26 atoms): 147 to 907 s each on 16 vCPUs (AMD EPYC).", "vibrations by B3LYP-D4 in C-PCM water, in PySCF, 3 runs (26 atoms): 716 to 978 s each on 32 vCPUs (AMD EPYC, Intel Xeon).", "def2-TZVPD single points in PySCF, in four functionals in SMD water, and in ωB97M-V also in C-PCM and a vacuum, 7 runs (26 atoms): 703 to 988 s each on 8 vCPUs (AMD EPYC).", "relaxation of the lowest candidates by B3LYP-D4 in C-PCM water, in PySCF (15 atoms): 402 s on 8 vCPUs (AMD EPYC).", "vibrations by B3LYP-D4 in C-PCM water, in PySCF (15 atoms): 291 s on 16 vCPUs (AMD EPYC).", "relaxation of the lowest candidates by B3LYP-D4 in C-PCM water, in PySCF, 4 runs (3 to 11 atoms): 17 to 189 s each on 4 vCPUs (AMD EPYC).", "vibrations by B3LYP-D4 in C-PCM water, in PySCF, 4 runs (3 to 11 atoms): 7 to 174 s each on 4 vCPUs (AMD EPYC).", "search by a learned potential (OrbMol-v2) plus a model of solvation, 3 runs (3 to 9 atoms): 10 to 290 s each on 4 vCPUs (AMD EPYC, Intel Xeon).", "def2-TZVPD single points in PySCF, in four functionals in SMD water, and in ωB97M-V also in C-PCM and a vacuum, 5 runs (3 to 15 atoms): 18 to 502 s each on 4 vCPUs (AMD EPYC)."]}